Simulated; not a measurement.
{"film": "MoSi2", "face": "tetragonal MoSi₂(112)", "precursor": "Mo(CO)6", "co_reactants": ["Si2H6"], "about": "A calculated cycle of thermal atomic layer deposition (ALD), in growth on one face of the film itself, so it says nothing of nucleation on another material. Its values are calculated, and use a measurement only where they say so. The precursor and the process may never have been tried, and volatility wasn't calculated. * marks an adsorbed species, (g) a gas and (s) a solid. Formulas show which atoms are joined, and no multiple bonds.", "caveat": "In rev-vdW-DF2's tests of this slab with Cl, CO and an adatom, a finer k-mesh than the energies' moved an energy of adsorption by up to 0.02 eV (1.8%), a wider cell (where the site was the same) by 0.03 eV (2.3%), and more held layers by 0.09 eV (7.4%), where the percentages are of those energies' mean size. Its outer atoms shift off their symmetric places, in patterns that lie within 0.02 eV a cell of one another. The film is taken to be this form of the crystal, though it may grow in another, or be amorphous.", "series": ["Thermal ALD on tetragonal MoSi₂(112) with Si2H6, in which the metal's precursor changes", "Thermal ALD on tetragonal MoSi₂(112) from Mo(CO)6, in which the co-reactant changes", "Thermal ALD from Mo(CO)6 and Si2H6, in which the film or its face changes"], "conditions": "Mo(CO)6 at 10 Pa for 2 s, then Si2H6 at 100 Pa for 10 s, each followed by 5 s in vacuum.", "method": {"slab": "The slab was cut from the crystal at rev-vdW-DF2's lattice (a = 3.215, c = 7.867 Å), and is 8.3 Å thick, with its lowest 57% of atoms held and Si outermost. In rev-vdW-DF2 it had the lowest surface energy of 19 endings of 9 low-index faces that aren't polar, each in its smallest cell, at chemical potentials midway between those of the film's equilibria with its two neighbouring solids.", "dft": "Plane-wave PAW DFT in our DFT code. Each adsorbed fragment and each step was calculated alone on a slab about 11 to 14 Å wide. Learned potentials proposed poses and paths, and rev-vdW-DF2 gave the structures and the adsorbates' harmonic vibrations. r²SCAN+rVV10, optB88-vdW and RPBE are single points on those. optB88-vdW is close kin to rev-vdW-DF2, so their agreement shows little. RPBE has no dispersion, and can leave a molecule unbound on those structures, which acts as a false barrier to its landing, so its kinetics means little for bulky precursors.", "network": "The steps were listed by rule: the loss of each ligand, the scissions of small fragments, chosen transfers of H and of ligands, and the ways to volatile products. A step outside that list may be faster. A metal complex or silane that any of our cycles doses is taken only in the pose in which it lands, even where a step makes it on the face. Some have a form that is lower by 0.2 to about 2 eV, so such a step can be far too slow. No step here joins C* to C2*, which can matter. ", "rates": "Harmonic transition-state theory, on the adsorbates' own modes less a saddle's lowest, with those under 50 cm⁻¹ raised to that, and ideal gases with their full entropy. There's no tunnelling, and equivalent paths count once. Diffusion and a molecule's landing in its adsorbed state are assumed to have no barrier. An atom joins or leaves a solid, with no barrier, as a bare adatom. On a flat face a lone one usually lies well above the solid, so the last ligand may leave more easily at a real step or island. A metal atom can also do so with one of the face's O, as at a kink, and in a further run with one halogen. Either can give etching, which may or may not be real. Where DFT's layers of a compound film's own elements, or of Al or Zn, gather into islands, atoms also pass straight between those and the solids, which can speed etching as well as growth, though a step's values are a lone adatom's. Other atoms first have to leave theirs.", "simulation": "Our own mean-field rate equations, with 15 sites a nm² and nothing fitted to measurements, ran from the clean face for up to 100 cycles. Residues can go on building up for thousands, so even a growth that isn't marked as still changing may later fall, or stop. By-products never return, one with a metal, Si or B but no C or H leaves no faster than its vapour pressure in that functional allows (where it isn't also a reactant, and the calculated solids and 100 Pa of O2 can make it up; RPBE's is often many powers of ten above the others', and can give false etching), and the face keeps its structure. In a cycle, residues stay on top and block the face, and a solid that their chemical potentials favour is only noted. The precursor was also run by itself, on the steps that all its cycles on this face share, and once more with its metal's carbides, nitrides, oxides and phosphides free to grow and one atomic layer of the film within reach. Any carbon of its own can also become graphite, with no barrier, in a third such run, and in no other. In those three its own O, and its N except on a nitride, are crowded as its other fragments are. No other solid has a surface of its own, so the model can miss the growth of an oxide that ends a real window. The cycles ended sooner only where they repeated exactly, or were very slow to integrate. Any others are marked as still changing if their deposit varied by over 5% plus 0.005 atoms a nm² in the last 30, unless they swing. A swing's mean can depend on the time steps. The metal and each calculated compound of the film's two elements can grow, with no barrier to nucleation or to mixing, though a bare metal atom reaches a compound only through its pure solid, and one atomic layer of the earlier film can react in each cycle, or in the whole of a reactant's run by itself. Many windows rest on that depth. Si or B that nothing takes up stays adsorbed, so its dose limits itself by assumption. Bare foreign adatoms that are under 1e-20 a site name no solid, unless the face also holds islands of them, or bare carbon chains.", "crowding": "A fragment's binding weakens as in DFT's layers of it, or of one with the same two or more atoms other than H, and steeply beyond the densest, which a small cell can make too sharp for a large ligand. Any other, and NH3, is raised by the layer's spreading pressure times its van der Waals footprint, and if it's volatile by at most its binding. Any attraction in DFT's layers is left out, unless single atoms gather into islands. A gas with a calculated vapour pressure counts as volatile above 1e-4 Pa, a sharp switch that can itself start or stop the growth. Only this cycle's own layers lend their curves, so another cycle on this face may crowd the same fragment differently. A molecule that may lie on top of the layer takes almost no room, so one that evaporates slowly can pile up past a layer. A metal complex's saddle is raised as its reactants are, and any other by the mean of its two sides. There are no hydrogen bonds between unlike species, so NH3 and H2O are hindered too much. In 5678 of our rev-vdW-DF2 calculations of a fragment or a saddle in a layer of another, made after this rule was chosen, the mean rise was 0.52 eV, and 0.80 eV by this rule, whose mean error was 0.50 eV (77% of the rises' mean size). 40% of those layers were of O, CO, Cl or F, and 75% on pure metals. A full layer can jam, since a step's products need their whole size in it, which can give a false lack of growth. Growth can be very sensitive to those sizes: making one residue 7% smaller cut one cycle's a hundredfold, and giving fragments that differ only in H their own sizes, in place of one, moved some onsets by over 200 K, in several functionals alike. The model also assumes that H crowds only H, that bare metal atoms crowd only each other, that a co-reactant's own O, N, halogen, Si, B, Al or Zn species crowd only each other (but for O beside a halide or oxide precursor), and that all the rest crowd each other. In DFT's layers those groups do crowd each other. The assumption stands in for a real layer's defects and for reactions on top of it, so the groups' amounts can add up to more than a real face holds. One further run has a single group."}, "checks_against_measurements": ["This model missed our pass mark against published processes (70% of each outcome right, and temperatures within 50 K, better than guessing their median and 75% in order). So did an earlier version, whose cases guided its changes. It ran at its own doses, on flat faces, and is fitted to no case, but wasn't built blind to any. Growth counted, self-limited or not, at any temperature that the paper tried, unless one foreign solid stayed favoured. The figures are rev-vdW-DF2's. Its new cases are too few for a pass. Of 6 processes that grew the metal, it grew it in 3, but all of those are just old cases with one more dose. In 6 that grew an oxide or a nitride, it grew no metal, but nothing else either. For 7 precursors, its temperatures of decomposition were a mean 219 K from the published ones (42% of the absolute temperature; +162 K with its sign), or 120 K (23%; +40 K) if their carbon can become graphite, against 85 K for guessing their median. Many of the published ones are only upper bounds, and one is disputed. On the old cases, which are no test of the changes, it grew the metal in 19 of the 24 that did (RPBE in 4, and rev-vdW-DF2 in 2 if every adsorbate crowds every other), and wrongly in 3 of the 11 that didn't. It was off by 78 K (16%; +58 K) in 18 lowest reported temperatures of growth, against 47 K for guessing, and by 267 K (50%; +255 K) in 8 of decomposition, or 126 K (24%; +37 K) with graphite, against 86 K. Temperatures outside 50 to 650 °C count as those ends, and without graphite 9 of the 15 precursors didn't decompose below 650 °C. Most of the processes that grew the metal burn the ligands of Ru, Rh or Ir, and none confirms the model's growth from a chloride, or of a silicide or an aluminide.", "Against the tabulated enthalpies of 26 whole reactions of 12 precursors (halides, carbonyls and RuO₄), for each molecule of precursor, the mean absolute error was 1.57 eV (47% of the mean size) in rev-vdW-DF2, 1.59 (47%) in r²SCAN+rVV10, 1.94 (57%) in optB88-vdW and 1.76 (52%) in RPBE. Every one was too far uphill in every method, so the methods' spread doesn't show this error. VASP repeated three of them in all but RPBE, and was a further 0.05 to 0.36 eV uphill (2% to 13% of the error). In rev-vdW-DF2, 93 differences between them of over 0.3 eV (5.1 on average) were 15% off, and 95% had the right sign. So rev-vdW-DF2 missed our pass mark (0.5 eV and 15%). For 3 that burn two precursors' ligands, the mean absolute error was 5.53 eV (8.9% of the mean size) in rev-vdW-DF2, 4.46 (7.1%) in r²SCAN+rVV10, 5.67 (9.1%) in optB88-vdW and 4.88 (7.8%) in RPBE. So rev-vdW-DF2 missed our pass mark (the same).", "Against 15 barriers of small molecules on Ru, Rh, Ir and NiAl, derived from measurements (three are those of functionals that match molecular beams, one of them RPBE), the mean absolute error was 0.41 eV (46% of the mean size) in rev-vdW-DF2, 0.50 (55%) in r²SCAN+rVV10, 0.35 (39%) in optB88-vdW and 0.16 (18%) in RPBE. On average rev-vdW-DF2 put the 7 from the gas 0.56 eV (77%) too low, the 5 splittings on the surface 0.29 eV (31%) too low and the 3 recombinations 0.28 eV (22%) too high. In rev-vdW-DF2, 29 differences between them of over 0.2 eV (0.87 on average) were 58% off, and 86% had the right sign. So rev-vdW-DF2 missed our pass mark (0.2 eV and 25%, with differences under 50% off and 85% right in sign). RPBE met it. Trends between faces are barely tested. No measured case had a halogen, a precursor or a large ligand, or was on Mo or a silicide.", "Against 9 binding energies of H, O and small molecules on Ru, Rh and Ir, derived from measurements, the mean absolute error was 0.33 eV (29% of the mean size) in rev-vdW-DF2, 0.49 (43%) in r²SCAN+rVV10, 0.33 (29%) in optB88-vdW and 0.29 (25%) in RPBE. In rev-vdW-DF2, all of them were too strong. RPBE's error is mostly that of NH₃ and two alkanes, which it binds too weakly or not at all. In rev-vdW-DF2, 7 differences between them of over 0.2 eV (0.61 on average) were 25% off, and 100% had the right sign. So rev-vdW-DF2 missed our pass mark (0.2 eV and 25%, with differences under 50% off and 85% right in sign). Trends between faces are barely tested. No measured case had a halogen, a precursor or a large ligand, or was on Mo or a compound."], "this_network": {"fragments": 45, "steps": {"with a saddle": 64, "with no saddle on their lowest proposed path": 1}, "layers": 14}, "how_steps_are_given": "Each functional's list is the reaction energy and the barrier (electronic, in eV), and log10 of the rate constant per second at 200, 300 and 400 °C. All are for the bare face, and count from reactants that lie apart, so crowding changes them. A rate is the constant times each reactant's coverage, and a landing's is for one site at its dose's pressure. The bonds and the prefactor are rev-vdW-DF2's, and the prefactor goes with the electronic barrier at 300 °C. The lists of fastest steps rank only scissions, chosen transfers and desorption, and not additions or most other reverse steps, which may be faster.", "cycle": {"simulation": "rev-vdW-DF2's at 400 °C", "outcome": "no growth of MoSi2", "route": "A closed route for one unit of film, which doesn't run at any useful rate. It's pieced together from the commonest steps in any of that simulation's cycles, with a preference for taking up a co-reactant and for ordinary by-products.", "net": {"reaction": "Mo(CO)6(g) + Si2H6(g) → MoSi2(s) + 6 CO(g) + 3 H2(g)", "electronic energy, and free energy at 200, 300 and 400 °C with each gas at 1 bar, in eV": {"rev-vdW-DF2": [3.16, -1.55, -2.44, -3.32], "r²SCAN+rVV10": [3.29, -1.41, -2.3, -3.18], "optB88-vdW": [3.56, -1.15, -2.03, -2.92], "RPBE": [3.03, -1.67, -2.56, -3.44]}, "agreement": "The functionals agree on the sign at 300 °C, where they differ by up to 0.53 eV, or 23% of its mean size.", "by_other_methods": {"about": "Enthalpy at 298 K, partly from measurement. The gases and the solid's free atoms are in each method, in Gaussians, with rev-vdW-DF2's vibrations. The atoms condense by their elements' measured enthalpies of sublimation (CRC Handbook, 2000), and a compound forms from its elements in rev-vdW-DF2. It has no spin–orbit coupling, whose lowering of a heavy atom would put deposition further downhill. No rate or simulation uses it. Against the tabulated enthalpies of 12 reductions of gaseous halides and oxides by H₂, the mean absolute error was 0.46 eV (20% of the mean size) in ωB97M-V, 0.55 (23%) in ωB97M(2) and 0.35 (15%) in CCSD(T). So ωB97M-V missed our pass mark (0.5 eV and 15%). On the 26 reactions by which the slabs' methods were checked, the mean absolute error was 0.72 eV (21% of the mean size) in ωB97M-V, 0.85 (25%) in ωB97M(2) and 0.32 (9.4%) in CCSD(T). On the 3 that burn ligands, the mean absolute error was 1.68 eV (2.7% of the mean size) in ωB97M-V, 1.68 (2.7%) in ωB97M(2) and 0.32 (2.1%) in CCSD(T) (on the 1 that gave a value). No scored case had Rh or Ir.", "enthalpy_at_25_°C_eV": {"CCSD(T)": 0.42, "ωB97M-V": 0.25, "ωB97M(2)": 1.05}}}, "doses": [{"dose": "Mo(CO)6", "sum": "Mo(CO)6(g) + 2 Si* → MoSi2(s) + 6 CO(g)", "steps": [{"step": "Mo(CO)6(g) → Mo(CO)6*", "rev-vdW-DF2": [-0.54, 0.0, 3.7, 2.8, 2.3], "r²SCAN+rVV10": [-0.63, 0.0, 3.7, 3.6, 3.0], "optB88-vdW": [-0.64, 0.0, 3.7, 3.7, 3.0], "RPBE": [1.01, 1.01, -12.8, -10.8, -9.3]}, {"step": "Mo(CO)6* → Mo(CO)5* + CO*", "rev-vdW-DF2": [-0.49, 0.68, 5.1, 6.4, 7.3], "r²SCAN+rVV10": [-0.49, 0.76, 4.2, 5.6, 6.6], "optB88-vdW": [-0.44, 0.71, 4.8, 6.1, 7.0], "RPBE": [-0.6, 0.82, 3.6, 5.1, 6.2], "bonds_at_the_saddle": "Mo–C 3.10 Å", "log10_prefactor": 12.4}, {"step": "Mo(CO)5* → Mo(CO)4* + CO*", "rev-vdW-DF2": [-0.43, 0.38, 8.2, 8.8, 9.3], "r²SCAN+rVV10": [-0.39, 0.44, 7.5, 8.3, 8.8], "optB88-vdW": [-0.17, 0.47, 7.2, 8.0, 8.6], "RPBE": [0.12, 0.63, 5.5, 6.6, 7.4], "bonds_at_the_saddle": "Mo–C 2.65 Å", "log10_prefactor": 12.2}, {"step": "Mo(CO)4* → Mo(CO)3* + CO*", "rev-vdW-DF2": [-0.26, 3.1, 4.9, 6.3], "r²SCAN+rVV10": [-0.17, 1.06, 2.2, 4.2, 5.6], "optB88-vdW": [-0.29, 0.94, 3.5, 5.3, 6.5], "RPBE": [-0.5, 0.75, 5.5, 7.0, 8.0], "bonds_at_the_saddle": "Mo–C 2.63 Å", "log10_prefactor": 13.5}, {"step": "Mo(CO)3* → Mo(CO)2* + CO*", "rev-vdW-DF2": [0.52, 0.72, 5.3, 6.6, 7.5], "r²SCAN+rVV10": [0.61, 0.8, 4.5, 5.9, 6.9], "optB88-vdW": [0.5, 0.75, 5.0, 6.3, 7.3], "RPBE": [0.52, 0.84, 4.0, 5.5, 6.6], "bonds_at_the_saddle": "Mo–C 2.31 Å", "log10_prefactor": 12.9}, {"step": "Mo(CO)2* → Mo(CO)* + CO*", "rev-vdW-DF2": [1.2, 1.56, -3.9, -1.0, 1.0], "r²SCAN+rVV10": [1.31, 1.6, -4.3, -1.3, 0.8], "optB88-vdW": [1.2, 1.56, -3.8, -1.0, 1.1], "RPBE": [1.25, 1.51, -3.3, -0.5, 1.4], "bonds_at_the_saddle": "Mo–C 2.86 Å", "log10_prefactor": 12.8}, {"step": "Mo(CO)* → Mo* + CO*", "rev-vdW-DF2": [1.21, 1.21, -0.3, 1.9, 3.4], "r²SCAN+rVV10": [1.37, 1.37, -2.0, 0.7, 2.5], "optB88-vdW": [1.21, 1.21, -0.4, 1.7, 3.2], "RPBE": [1.33, 1.35, -2.2, 0.3, 2.0], "bonds_at_the_saddle": "Mo–C 2.63 Å", "log10_prefactor": 12.6}, {"step": "CO* → CO(g)", "times": "6", "rev-vdW-DF2": [0.76, 0.76, 8.5, 9.8, 10.6], "r²SCAN+rVV10": [0.72, 0.72, 9.0, 10.2, 11.0], "optB88-vdW": [0.73, 0.73, 8.8, 10.0, 10.8], "RPBE": [0.32, 0.32, 13.0, 13.1, 13.1], "log10_prefactor": 16.5}, {"step": "Mo* → Mo(s)", "reaction_energy_eV": {"rev-vdW-DF2": -0.7, "r²SCAN+rVV10": -0.64, "optB88-vdW": -0.71, "RPBE": -0.48}}, {"step": "5/3 Mo(s) + Si* → 1/3 Mo5Si3(s)", "times": "3/5", "reaction_energy_eV": {"rev-vdW-DF2": -1.03, "r²SCAN+rVV10": -1.2, "RPBE": -1.04}}, {"step": "1/7 Mo5Si3(s) + Si* → 5/7 MoSi2(s)", "times": "7/5", "reaction_energy_eV": {"rev-vdW-DF2": -0.59, "r²SCAN+rVV10": -0.69, "optB88-vdW": -0.53, "RPBE": -0.58}}]}, {"dose": "Si2H6", "sum": "Si2H6(g) → 3 H2(g) + 2 Si*", "steps": [{"step": "Si2H6(g) → Si2H6*", "rev-vdW-DF2": [-0.39, 0.0, 5.0, 5.0, 4.9], "r²SCAN+rVV10": [-0.38, 0.0, 5.0, 5.0, 4.9], "optB88-vdW": [-0.46, 0.0, 5.0, 5.0, 4.9], "RPBE": [0.21, 0.21, 0.2, 0.8, 1.3]}, {"step": "Si2H6* → SiH3SiH2* + H*", "rev-vdW-DF2": [-1.16, 0.42, 8.3, 8.9, 9.4], "r²SCAN+rVV10": [-1.33, 0.43, 8.2, 8.8, 9.3], "optB88-vdW": [-1.14, 0.5, 7.4, 8.2, 8.8], "RPBE": [-1.17, 0.47, 7.7, 8.4, 9.0], "bonds_at_the_saddle": "Si–H 1.65 Å", "log10_prefactor": 12.6}, {"step": "SiH3SiH2* → SiH2* + SiH3*", "rev-vdW-DF2": [-0.49, 0.59, 6.3, 7.4, 8.2], "r²SCAN+rVV10": [-0.58, 0.6, 6.2, 7.3, 8.1], "optB88-vdW": [-0.42, 0.65, 5.6, 6.8, 7.7], "RPBE": [-0.38, 0.7, 5.2, 6.5, 7.4], "bonds_at_the_saddle": "Si–Si 2.40 Å", "log10_prefactor": 12.6}, {"step": "SiH3* → SiH2* + H*", "rev-vdW-DF2": [-0.35, 0.28, 8.9, 9.3, 9.6], "r²SCAN+rVV10": [-0.47, 0.24, 9.2, 9.6, 9.9], "optB88-vdW": [-0.28, 0.4, 7.5, 8.2, 8.7], "RPBE": [-0.2, 0.49, 6.6, 7.4, 8.0], "bonds_at_the_saddle": "Si–H 1.99 Å", "log10_prefactor": 11.7}, {"step": "SiH2* → SiH* + H*", "times": "2", "rev-vdW-DF2": [-0.22, 0.57, 6.9, 7.9, 8.6], "r²SCAN+rVV10": [-0.29, 0.65, 6.1, 7.3, 8.1], "optB88-vdW": [-0.13, 0.63, 6.4, 7.4, 8.2], "RPBE": [-0.25, 0.64, 6.2, 7.3, 8.1], "bonds_at_the_saddle": "Si–H 2.00 Å", "log10_prefactor": 13.0}, {"step": "SiH* → Si* + H*", "times": "2", "rev-vdW-DF2": [-0.4, 0.44, 8.8, 9.6, 10.1], "r²SCAN+rVV10": [-0.34, 0.53, 7.9, 8.8, 9.5], "optB88-vdW": [-0.42, 0.46, 8.6, 9.4, 10.0], "RPBE": [-0.44, 0.44, 8.8, 9.6, 10.1], "bonds_at_the_saddle": "Si–H 1.57 Å", "log10_prefactor": 13.4}, {"step": "2 H* → H2*", "times": "3", "rev-vdW-DF2": [0.98, 1.68, -3.9, -0.9, 1.2], "r²SCAN+rVV10": [1.19, 1.86, -5.8, -2.5, -0.1], "optB88-vdW": [1.0, 1.76, -4.7, -1.6, 0.6], "RPBE": [1.75, -4.6, -1.5, 0.7], "bonds_at_the_saddle": "H–H 0.95 Å", "log10_prefactor": 13.8}, {"step": "H2* → H2(g)", "times": "3", "rev-vdW-DF2": [0.06, 0.06, 11.5, 11.4, 11.4], "r²SCAN+rVV10": [0.06, 0.06, 11.5, 11.5, 11.4], "optB88-vdW": [0.08, 0.08, 11.3, 11.3, 11.2], "RPBE": [-0.02, 0.0, 12.3, 12.1, 12.0], "log10_prefactor": 12.0}]}]}, "competing_reactions": {"fastest_steps_of_each_reactant_and_ligand": {"Mo(CO)6*": [{"step": "Mo(CO)6* → Mo(CO)6(g)", "rev-vdW-DF2": [0.54, 0.54, 13.0, 13.1, 13.1], "r²SCAN+rVV10": [0.63, 0.63, 12.0, 13.1, 13.1], "optB88-vdW": [0.64, 0.64, 11.9, 13.0, 13.1], "RPBE": [-1.01, 0.0, 13.0, 13.1, 13.1], "log10_prefactor": 17.8}, {"step": "Mo(CO)6* → Mo(CO)5* + CO*", "values": "as above"}], "Si2H6*": [{"step": "Si2H6* → Si2H6(g)", "rev-vdW-DF2": [0.39, 0.39, 11.4, 12.0, 12.3], "r²SCAN+rVV10": [0.38, 0.38, 11.6, 12.1, 12.4], "optB88-vdW": [0.46, 0.46, 10.7, 11.3, 11.8], "RPBE": [-0.21, 0.0, 13.0, 13.1, 13.1], "log10_prefactor": 15.4}, {"step": "Si2H6* → SiH3SiH2* + H*", "values": "as above"}, {"step": "Si2H6* → 2 SiH3*", "note": "Its top is the highest of several saddles.", "rev-vdW-DF2": [-1.29, 0.57, 6.0, 7.0, 7.7], "r²SCAN+rVV10": [-1.45, 0.52, 6.5, 7.4, 8.1], "optB88-vdW": [-1.28, 0.67, 5.0, 6.2, 7.0], "RPBE": [-1.35, 0.73, 4.2, 5.6, 6.5], "bonds_at_the_saddle": "Si–Si 2.58 Å", "log10_prefactor": 12.0}], "CO*": [{"step": "CO* → CO(g)", "values": "as above"}, {"step": "CO* → C* + O*", "rev-vdW-DF2": [-0.61, 0.77, 4.2, 5.6, 6.5], "r²SCAN+rVV10": [-0.75, 0.64, 5.6, 6.7, 7.5], "optB88-vdW": [-0.7, 0.74, 4.6, 5.9, 6.8], "RPBE": [-0.28, 1.02, 1.6, 3.4, 4.6], "bonds_at_the_saddle": "C–O 1.83 Å", "log10_prefactor": 12.4}]}, "the_precursor_alone": {"about": "One dose and purge of the precursor on the clean face at 400 °C, in rev-vdW-DF2's simulation.", "gases_given_off_less_taken_up_per_nm2": {"CO(g)": 0.045, "Mo(CO)6(g)": -0.0076}, "left_on_each_nm2": {}, "one_of_its_routes": "3/7 MoSi2(s) + Mo(CO)6(g) → 2/7 Mo5Si3(s) + 6 CO(g)", "steps": [{"step": "Mo(CO)6(g) → Mo(CO)6*", "values": "as above"}, {"step": "Mo(CO)6* → Mo(CO)5* + CO*", "values": "as above"}, {"step": "Mo(CO)5* → Mo(CO)4* + CO*", "values": "as above"}, {"step": "Mo(CO)4* → Mo(CO)3* + CO*", "values": "as above"}, {"step": "Mo(CO)3* → Mo(CO)2* + CO*", "values": "as above"}, {"step": "Mo(CO)2* → Mo(CO)* + CO*", "values": "as above"}, {"step": "Mo(CO)* → Mo* + CO*", "values": "as above"}, {"step": "CO* → CO(g)", "times": "6", "values": "as above"}, {"step": "Mo* → Mo(s)", "values": "as above"}, {"step": "5/7 MoSi2(s) → 1/7 Mo5Si3(s) + Si*", "times": "2", "reaction_energy_eV": {"rev-vdW-DF2": 0.59, "r²SCAN+rVV10": 0.69, "optB88-vdW": 0.53, "RPBE": 0.58}}, {"step": "1/2 Mo(s) + Si* → 1/2 MoSi2(s)", "times": "2", "reaction_energy_eV": {"rev-vdW-DF2": -0.72, "r²SCAN+rVV10": -0.85, "optB88-vdW": -0.66, "RPBE": -0.72}}]}, "by_thermodynamics": {"about": "Each reactant's most favourable overall reaction by itself or with the film, whatever its rate, among the calculated solids and this network's gases, by rev-vdW-DF2's free energy at 300 °C.", "Mo(CO)6": {"reaction": "8/3 MoSi2(s) + Mo(CO)6(g) → 3 SiO2(s) + 11/3 MoC(s) + 7/3 SiC(s)", "electronic energy, and free energy at 200, 300 and 400 °C with each gas at 1 bar, in eV": {"rev-vdW-DF2": [-16.04, -13.98, -13.54, -13.11], "r²SCAN+rVV10": [-17.69, -15.62, -15.19, -14.76], "optB88-vdW": [-17.06, -15.0, -14.56, -14.13], "RPBE": [-11.24, -9.18, -8.74, -8.31]}, "agreement": "The functionals agree on the sign at 300 °C, where they differ by up to 6.45 eV, or 50% of its mean size."}, "Si2H6": {"reaction": "Si2H6(g) → 2 Si(s) + 3 H2(g)", "electronic energy, and free energy at 200, 300 and 400 °C with each gas at 1 bar, in eV": {"rev-vdW-DF2": [-0.58, -1.56, -1.74, -1.92], "r²SCAN+rVV10": [-0.48, -1.46, -1.64, -1.82], "optB88-vdW": [-0.52, -1.49, -1.67, -1.86], "RPBE": [-0.12, -1.1, -1.28, -1.46]}, "agreement": "The functionals agree on the sign at 300 °C, where they differ by up to 0.46 eV, or 29% of its mean size."}}, "decomposition_in_the_gas": {"method": "Single points in Gaussian bases in our DFT code, on PBE0-D3(BJ) structures, for the single steps that a search with the learned potential OrbMol-v2 found likeliest. Saddles have transition-state theory's rates, and bonds that break without one a ceiling, from rejoining at every collision. The rates are for 10 Pa of the vapour in 100 Pa of N2, and are forward ones alone, so less is lost where the products rejoin. Surfaces, chains and routes of several steps aren't counted, and can be far faster. Against 5 measured rates of silanes' and aluminium alkyls' eliminations at high pressure, the rates were off by a mean factor of 18.1 in ωB97M-V, 19.8 in PBE0-D3(BJ) and 86.0 in r²SCAN-D4. As free-energy barriers, in ωB97M-V, 8 differences between them of over 0.2 eV (0.68 on average) were 29% off, and 100% had the right sign. So ωB97M-V missed our pass mark (tenfold, with differences under 50% off and 85% right in sign). No transition metal's rate was checked, nor the slowing at low pressure. These rates aren't in the simulation.", "Mo(CO)6": {"fastest_at_400_°C": "Mo(CO)6 → Mo(CO)5 + CO", "log10 of a ceiling on the calculated channels' forward rate per second at 200, 300 and 400 °C": {"ωB97M-V": [1.6, 4.4, 5.6], "PBE0-D3(BJ)": [0.0, 3.2, 5.1], "r²SCAN-D4": [0.0, 3.2, 5.1], "ωB97M(2)": [0.3, 3.5, 5.2], "CCSD(T)": [1.2, 4.1, 5.5]}}, "Si2H6": {"fastest_at_400_°C": "Si2H6 → SiH4 + SiH2", "doubts": ["Some of these results are doubtful; see the notes after them."], "log10 of the calculated channels' forward rate per second at 200, 300 and 400 °C": {"ωB97M-V": [-7.6, -3.8, -1.2], "PBE0-D3(BJ)": [-9.8, -5.4, -2.5], "r²SCAN-D4": [-9.9, -5.5, -2.6], "ωB97M(2)": [-8.0, -4.1, -1.5], "CCSD(T)": [-8.0, -4.1, -1.5]}, "notes_on_the_results": {"doubts": ["This molecule is one of the check's. At 327 °C and high pressure, ωB97M-V's rate for single molecules is 25 times too fast."]}}}}, "simulated_growth": {"about": "Simulated every 25 °C. Growth is the metal's atoms a nm² in the last cycle, and counts from 0.15. It's unlimited, as in chemical vapour deposition, if it's over 30 or if a dose of the precursor by itself still deposits over a quarter as much after 200 to 1,900 s of it, on the shared steps, which lack any traps or routes that this cycle's add. That deposit may then still be changing, by tenfold or more. What one reactant deposits otherwise is named at about that share, and etching is a net loss of the metal. Such rates assume an endless supply of gas. Self-limited growth needn't be saturated, since the cycle may clear the residues that stop a reactant by itself. A window is where growth is self-limited, the metal's share of the deposit is within 9 at.% of the film's, the precursor doesn't go on depositing with its residues, and no foreign solid is named. One is named only if it's favoured at the end of every dose (in unlimited growth, of the precursor's), among the elements and the incomplete set of compounds, nearly all binary, that were calculated. The face also has to hold over one atom a nm² of each of its foreign elements, even if only in whole ligands, so a solid may be favoured within a window too. Of several, the one that gains most for each of its atoms is named, though another may be more stable. All four functionals put every checked deposition from a halide, a carbonyl or RuO4 too far uphill, by about half of its enthalpy's mean size, so a lack of growth, or etching, may be false even where they agree.", "doubt": "The precursor's carbon has no sink in the model's main runs, so any that stays shuts the face, and limits the growth by assumption. A lack of deposition by the precursor alone, or a window's upper end, is therefore no sign that it's stable. In the other limit, if its carbon can also become graphite with no barrier, which may be too easy, the precursor alone still stops up to 650 °C in rev-vdW-DF2. Other residues, or fragments that don't reach bare C, can still shut the face, so that is no sign of stability either. Near or below the simulated amounts of Si*, DFT's layers rebuild the face or react, so their saturation is unsure, and a real face may go on reacting.", "rev-vdW-DF2": {"outcomes": {"50 to 650 °C": "no growth of MoSi2"}, "°C": [100, 150, 200, 250, 300, 350, 400], "Mo in a cycle": [0, 0, 0, 0, 0, 0.0057, 0.0076], "Si in a cycle": [0, 0, 0, 0.0056, 0.0084, 0.011, 0.015], "Mo from the precursor alone, with no sink for its carbon": [0, 0, 0, 0.005, 0.005, 0.0057, 0.0076], "Mo from the precursor alone, if its residues can form solids, and its carbon graphite, with no barrier": [0, 0, 0, 0.005, 0.005, 0.0057, 0.0076], "C left in broken ligands by its first dose": [0, 0, 0, 0, 0, 0, 0], "at_400_°C_where_the_cycles_give_no_growth": {"left_on_each_nm2": {"Si*": 17}, "most_limiting_step": "Mo(CO)6* → Mo(CO)5* + CO*, in the dose and purge of Mo(CO)6. Its barrier on the bare face is 0.68 eV. Made ten times faster both ways, it raises the growth a few cycles later from 0.0076 to 0.075, the most of 15 tried that pile up no residue. Over the last 20 of 200 more cycles the mean growth is 0.075 with that haste, and 0.0076 without."}}, "r²SCAN+rVV10": {"outcomes": {"50 to 650 °C": "no growth of MoSi2"}, "°C": [100, 150, 200, 250, 300, 350, 400], "Mo in a cycle": [0, 0, 0, 0, 0, 0.0063, 0.0083], "Si in a cycle": [0, 0, 0, 0.0059, 0.0093, 0.013, 0.017], "Mo from the precursor alone, with no sink for its carbon": [0, 0, 0, 0, 0.0079, 0.0063, 0.0083], "Mo from the precursor alone, if its residues can form solids, and its carbon graphite, with no barrier": [0, 0, 0, 0, 0.0079, 0.0063, 0.0083], "C left in broken ligands by its first dose": [0, 0, 0, 0, 0, 0, 0], "at_400_°C_where_the_cycles_give_no_growth": {"left_on_each_nm2": {"Si*": 17, "H*": 0.15}, "most_limiting_step": "Mo(CO)6* → Mo(CO)5* + CO*, in the dose and purge of Mo(CO)6. Its barrier on the bare face is 0.76 eV. Made ten times faster both ways, it raises the growth a few cycles later from 0.0083 to 0.082, the most of 15 tried that pile up no residue. Over the last 20 of 200 more cycles the mean growth is 0.079 with that haste, and 0.0082 without."}}, "optB88-vdW": {"outcomes": {"50 to 125 °C": "no growth of MoSi2", "150 to 200 °C": "no growth of MoSi2, with solid SiC favoured", "225 to 650 °C": "no growth of MoSi2"}, "°C": [100, 150, 200, 250, 300, 350, 400], "Mo in a cycle": [0, 0, 0, 0.012, 0.017, 0.021, 0.025], "Si in a cycle": [0, 0, 0, 0.023, 0.035, 0.043, 0.051], "Mo from the precursor alone, with no sink for its carbon": [0, 0, 0, 0.016, 0.02, 0.021, 0.025], "Mo from the precursor alone, if its residues can form solids, and its carbon graphite, with no barrier": [0, 0, 0, 0.016, 0.02, 0.021, 0.025], "C left in broken ligands by its first dose": [0, 0, 0, 0, 0, 0, 0], "at_400_°C_where_the_cycles_give_no_growth": {"left_on_each_nm2": {"Si*": 17, "H*": 0.095}, "most_limiting_step": "Mo(CO)6* → Mo(CO)5* + CO*, in the dose and purge of Mo(CO)6. Its barrier on the bare face is 0.71 eV. Made ten times faster both ways, it raises the growth a few cycles later from 0.025 to 0.25, the most of 15 tried that pile up no residue. Over the last 20 of 200 more cycles the mean growth is 0.24 with that haste, and 0.025 without."}}, "RPBE": {"outcomes": {"50 to 650 °C": "no growth of MoSi2"}, "°C": [100, 150, 200, 250, 300, 350, 400], "Mo in a cycle": [0, 0, 0, 0, 0, 0, 0], "Si in a cycle": [0, 0, 0, 0, 0, 0, 0], "Mo from the precursor alone, with no sink for its carbon": [0, 0, 0, 0, 0, 0, 0], "Mo from the precursor alone, if its residues can form solids, and its carbon graphite, with no barrier": [0, 0, 0, 0, 0, 0, 0], "C left in broken ligands by its first dose": [0, 0, 0, 0, 0, 0, 0], "at_400_°C_where_the_cycles_give_no_growth": {"left_on_each_nm2": {"Si*": 6.4}}}, "rev-vdW-DF2, if every adsorbate crowds every other": {"50 to 650 °C": "no growth of MoSi2"}}, "one_simulated_cycle": {"about": "Cycle 100 of rev-vdW-DF2's simulation at 400 °C, on each nm². Only the largest amounts are given.", "doses": [{"dose": "Mo(CO)6", "gases_given_off_less_taken_up": {"CO(g)": 0.045, "Mo(CO)6(g)": -0.0076}, "left_after_its_purge": {"Si*": 17}, "change_in_solids": {}}, {"dose": "Si2H6", "gases_given_off_less_taken_up": {"H2(g)": 0.019, "Si2H6(g)": -0.0076}, "left_after_its_purge": {"Si*": 17}, "change_in_solids": {}}]}, "simulated_window_up_to_400_°C": {"rev-vdW-DF2": "none", "r²SCAN+rVV10": "none", "optB88-vdW": "none", "RPBE": "none", "agreement": "No functional has one.", "rev-vdW-DF2, if every adsorbate crowds every other": "none"}}